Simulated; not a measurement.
{"material": "amorphous SiO₂/largely crystalline HfO₂ with an oxide layer of 75% Dy and 25% Ce", "family": "dipole layers between amorphous silica and largely crystalline hafnia", "design": {"dopant": "Ce", "codopant": "Dy", "share": 75}, "added_cations_1e14_per_cm2": {"Ce": 1.81, "Dy": 5.44}, "method": "Learned potentials made this structure. NEP89 quenched the two films, and PET-MAD relaxed them, and then, with every mass set to 25 u, melted the middle of the stack at 5000 K, held it at 3200 K for 4.5 ps, cooled it to 1400 K in 9 ps and then to 100 K, and relaxed it. r²SCAN in our DFT code at 500 eV (PAW, Γ point, dipole correction) then relaxed it for up to 12 steps, towards 0.12 eV/Å. Atoms tagged 0 stayed where the potentials put them, and those tagged 2 moved as one body. The undoped stacks' and crystalline oxides' values were calculated beforehand in our DFT code, with the same PAW files. A threshold shift is the vacuum step of a blank, which is the same stack with a layer of HfO₂, less this stack's. The learned potential is poor for open 4f shells, so it melted Y in place of Dy, and only the DFT relaxation tells the two apart. There Dy is trivalent, with its 4f electrons held in the core, so their levels are left out of the gap.", "check_against_measurements": "This method missed its check: for six elements, differences between mean shifts were 0.32 V off, where 0.25 was allowed and predicting no change gives 0.44. That supports a large change's direction, and not its size. The other quantities are unchecked. No measured shift was compared for Ce. Measured with Dy alone, in other stacks: about −0.25 V from a 1 nm cap, of which an unknown share reached the interface (Van Elshocht et al., Journal of Vacuum Science and Technology B 27, 209, 2009).", "limits": "There is no silicon channel, gate metal or fixed charge, and the layer was put at the interface by hand. The potentials have no explicit long-range electrostatics. PET-MAD's energies favour large dipoles more than r²SCAN's do, so it probably exaggerates differences between layers. The slab's free faces can set its gap. The melt's height is fixed by an assumed volume for each oxide, which the added thickness mostly repeats.", "note": "This is one small glass. Its step scatters from glass to glass by 0.6 to 1.2 V, depending on the layer, so only the mean of many is a prediction. A state's shares are as our DFT code divides it among the atoms, and another division would give other shares.", "caution": "Some of these results are doubtful; see the notes after them.", "zero_of_the_shifts": "The blank only adds HfO₂ to HfO₂, which should shift nothing, yet its vacuum step lies 0.26 ± 0.05 V from that of the stack with no layer, for an unknown cause. So the zero of these shifts is unsure by about that much, and those from the blank were mostly more negative than the measured ones.", "threshold_shift_of_all_cells_V": {"mean": -0.515, "standard_error": 0.065, "cells": 123, "mean_from_the_stack_with_no_layer": -0.246}, "r2SCAN": {"vacuum_step_hafnia_less_silica_eV": -0.934, "slab_gap_eV": 1.568, "highest_filled_state_shares": {"O": 0.94, "Si": 0.0, "Hf": 0.02, "Dy": 0.02, "Ce": 0.01}, "lowest_empty_state_shares": {"O": 0.04, "Si": 0.0, "Hf": 0.0, "Dy": 0.0, "Ce": 0.96}, "threshold_shift_V": -0.295, "largest_force_left_eV_per_angstrom": 0.157, "dopants": {"Ce": {"effective_coordination_number": 3.75, "oxygen_bond_angstrom": 2.138, "share_of_its_oxygens_on_Si": 0.25, "share_of_its_oxygens_on_Hf": 0.88}, "Dy": {"effective_coordination_number": 5.19, "oxygen_bond_angstrom": 2.256, "share_of_its_oxygens_on_Si": 0.15, "share_of_its_oxygens_on_Hf": 0.85}}, "Si_O_Si_bridges": 45, "oxygens_on_one_Si": 6, "O_O_bonds": 0}, "structure_from_the_learned_potentials": {"cell_angstrom": [10.5, 10.5, 29.0], "elements": "O Si O O Si Si O O O O O Si O Si O Si O O Si O O O O Si Si O Si O Si O Si O O O Si Si O O Si O O O Si O Si O Si Si Si O O O Si Si O O O Si O O O O O O O Si O O O O O O O O O Hf Hf O O O O O O O O Hf O O O O O O O Hf O O O O O O Hf Hf O O O O Hf O Hf Hf O O O Hf Hf O O O O Hf O O O Hf O Hf O O O Hf Hf Hf O Hf O Hf O Hf Hf Hf Hf O O Hf O O Dy O O Ce O Dy Dy Dy O Dy Dy O O O O O O O Ce", "tags": "100000110010011000101101101111001010101110010001001100001110001000001010212211122222122112221212211112211111122111121221112122222222221111221111111111111111111111111", "positions_angstrom": [[8.303, 9.471, 9.484], [5.124, 1.172, 6.08], [5.323, 3.706, 8.418], [8.865, 1.651, 5.783], [7.66, 2.62, 6.302], [10.136, 1.412, 6.753], [10.414, 3.35, 12.756], [3.981, 0.317, 10.189], [8.237, 4.099, 6.05], [4.528, 6.225, 8.424], [9.961, 8.439, 12.519], [8.641, 9.618, 7.91], [7.549, 8.554, 5.058], [3.913, 2.506, 13.265], [4.012, 3.716, 12.207], [0.167, 6.698, 8.444], [8.772, 8.165, 7.208], [3.753, 8.69, 8.885], [2.931, 10.021, 9.261], [9.89, 0.076, 7.632], [10.125, 3.933, 10.155], [4.634, 1.187, 12.5], [0.75, 8.021, 7.648], [9.533, 7.33, 11.44], [0.82, 0.692, 10.785], [2.434, 0.303, 7.944], [7.155, 8.824, 10.415], [7.9, 7.791, 11.433], [3.224, 4.869, 11.363], [3.306, 4.471, 9.816], [5.025, 7.752, 8.469], [9.002, 6.321, 5.24], [6.074, 1.798, 10.172], [10.246, 2.674, 7.782], [0.952, 3.225, 14.026], [6.013, 2.256, 8.615], [0.126, 2.545, 15.248], [3.163, 4.462, 7.021], [0.015, 2.527, 9.436], [1.623, 4.932, 11.722], [6.324, 9.931, 11.309], [3.552, 1.296, 5.7], [1.809, 5.321, 6.719], [9.57, 9.977, 14.804], [9.44, 5.14, 6.268], [1.423, 5.681, 8.272], [2.34, 0.419, 6.334], [0.055, 4.504, 11.625], [8.935, 7.883, 5.6], [7.305, 10.165, 7.186], [1.561, 9.877, 10.132], [1.718, 7.791, 13.639], [4.047, 4.688, 8.413], [1.264, 8.144, 6.099], [5.156, 1.198, 7.718], [0.493, 4.634, 5.998], [6.164, 7.923, 9.563], [5.257, 0.698, 11.069], [9.842, 1.186, 10.161], [9.471, 5.82, 7.746], [0.996, 1.225, 5.928], [10.416, 8.448, 5.195], [9.633, 5.793, 11.975], [2.024, 6.709, 5.852], [6.22, 2.295, 5.59], [6.49, 9.203, 6.137], [7.465, 2.416, 7.906], [5.609, 8.139, 6.993], [10.198, 7.212, 9.928], [2.268, 9.375, 5.812], [1.498, 2.062, 10.061], [5.518, 10.246, 5.403], [4.526, 4.985, 23.892], [3.308, 2.065, 19.76], [7.01, 10.234, 22.124], [8.485, 3.234, 23.511], [10.404, 6.598, 19.56], [5.8, 5.096, 20.358], [0.576, 4.87, 20.326], [1.76, 3.231, 22.125], [4.528, 8.483, 23.888], [7.007, 3.235, 22.128], [9.732, 3.243, 21.924], [4.528, 1.484, 23.889], [8.296, 3.772, 15.993], [5.895, 4.985, 22.418], [4.485, 10.236, 21.931], [10.293, 9.162, 17.644], [5.087, 5.437, 15.869], [1.76, 6.731, 22.127], [2.086, 1.479, 23.939], [9.78, 1.486, 23.877], [8.652, 7.686, 19.228], [0.647, 4.981, 22.41], [7.248, 0.659, 14.175], [7.34, 8.485, 23.939], [2.085, 4.979, 23.94], [0.337, 1.611, 20.31], [1.968, 6.821, 18.691], [5.722, 1.303, 20.125], [0.769, 9.608, 13.841], [0.65, 8.48, 22.408], [4.482, 6.736, 21.933], [1.173, 4.738, 14.657], [3.123, 8.727, 20.201], [4.622, 10.228, 18.078], [6.672, 0.211, 18.49], [4.786, 6.795, 18.363], [8.802, 7.884, 17.157], [0.65, 1.48, 22.407], [7.341, 1.483, 23.938], [8.553, 0.617, 19.133], [3.118, 7.099, 16.165], [10.387, 10.245, 19.554], [4.931, 3.326, 19.636], [2.086, 8.482, 23.939], [5.616, 8.946, 14.661], [7.009, 6.734, 22.129], [1.763, 10.232, 22.122], [6.538, 4.298, 16.849], [0.409, 8.443, 20.329], [7.071, 8.942, 17.592], [9.779, 4.986, 23.884], [3.429, 5.407, 17.433], [9.78, 8.482, 23.879], [8.486, 6.732, 23.512], [4.48, 3.239, 21.933], [9.733, 6.735, 21.923], [7.338, 4.984, 23.942], [3.231, 3.23, 23.517], [8.486, 10.232, 23.509], [5.897, 1.483, 22.417], [9.736, 10.235, 21.923], [3.232, 10.23, 23.515], [10.033, 6.192, 17.414], [10.368, 4.352, 16.501], [6.891, 3.322, 18.677], [3.68, 6.924, 20.013], [3.232, 6.73, 23.517], [5.898, 8.484, 22.417], [6.926, 6.646, 19.555], [8.539, 5.26, 19.897], [10.061, 3.195, 18.088], [3.692, 0.075, 19.798], [4.7, 2.549, 14.642], [4.666, 3.715, 17.656], [1.6, 3.244, 19.266], [3.334, 4.786, 19.531], [1.969, 9.894, 15.375], [8.749, 3.166, 19.825], [2.308, 2.439, 13.615], [5.726, 7.552, 16.303], [7.778, 9.049, 13.774], [2.008, 8.891, 17.279], [3.772, 6.231, 12.021], [5.373, 0.551, 15.203], [8.663, 1.454, 15.53], [1.774, 4.272, 17.244], [0.858, 0.468, 12.366], [1.798, 0.007, 18.803], [7.155, 6.082, 17.556], [6.792, 1.213, 16.803], [7.931, 7.601, 15.387], [5.879, 8.193, 20.322], [2.914, 6.342, 14.064]]}, "structure_after_r2SCAN": {"cell_angstrom": [10.5, 10.5, 29.0], "elements": "O Si O O Si Si O O O O O Si O Si O Si O O Si O O O O Si Si O Si O Si O Si O O O Si Si O O Si O O O Si O Si O Si Si Si O O O Si Si O O O Si O O O O O O O Si O O O O O O O O O Hf Hf O O O O O O O O Hf O O O O O O O Hf O O O O O O Hf Hf O O O O Hf O Hf Hf O O O Hf Hf O O O O Hf O O O Hf O Hf O O O Hf Hf Hf O Hf O Hf O Hf Hf Hf Hf O O Hf O O Dy O O Ce O Dy Dy Dy O Dy Dy O O O O O O O Ce", "tags": "100000110010011000101101101111001010101110010001001100001110001000001010212211122222122112221212211112211111122111121221112122222222221111221111111111111111111111111", "positions_angstrom": [[8.33, 9.454, 9.481], [5.124, 1.172, 6.08], [5.323, 3.706, 8.418], [8.865, 1.651, 5.783], [7.66, 2.62, 6.302], [10.136, 1.412, 6.753], [10.51, 3.251, 12.597], [4.033, 0.308, 10.189], [8.237, 4.099, 6.05], [4.528, 6.225, 8.424], [10.055, 8.497, 12.386], [8.641, 9.618, 7.91], [7.549, 8.554, 5.058], [4.078, 2.523, 13.212], [4.101, 3.891, 12.303], [0.167, 6.698, 8.444], [8.772, 8.165, 7.208], [3.753, 8.69, 8.885], [2.953, 10.035, 9.268], [9.89, 0.076, 7.632], [10.147, 3.971, 10.097], [4.84, 1.285, 12.42], [0.75, 8.021, 7.648], [9.578, 7.314, 11.43], [0.806, 0.701, 10.779], [2.434, 0.303, 7.944], [7.193, 8.778, 10.4], [7.945, 7.757, 11.414], [3.268, 4.886, 11.299], [3.32, 4.373, 9.794], [5.025, 7.752, 8.469], [9.002, 6.321, 5.24], [6.157, 1.773, 10.137], [10.246, 2.674, 7.782], [1.118, 3.025, 13.786], [6.013, 2.256, 8.615], [0.447, 2.355, 15.079], [3.163, 4.462, 7.021], [0.017, 2.538, 9.428], [1.671, 4.954, 11.64], [6.394, 9.912, 11.286], [3.552, 1.296, 5.7], [1.809, 5.321, 6.719], [9.806, 9.661, 14.984], [9.44, 5.14, 6.268], [1.423, 5.681, 8.272], [2.34, 0.419, 6.334], [0.109, 4.499, 11.574], [8.935, 7.883, 5.6], [7.305, 10.165, 7.186], [1.593, 9.897, 10.151], [1.602, 7.626, 13.718], [4.047, 4.688, 8.413], [1.264, 8.144, 6.099], [5.156, 1.198, 7.718], [0.493, 4.634, 5.998], [6.18, 7.905, 9.551], [5.345, 0.681, 11.025], [9.833, 1.202, 10.145], [9.471, 5.82, 7.746], [0.996, 1.225, 5.928], [10.416, 8.448, 5.195], [9.706, 5.786, 11.987], [2.024, 6.709, 5.852], [6.22, 2.295, 5.59], [6.49, 9.203, 6.137], [7.465, 2.416, 7.906], [5.609, 8.139, 6.993], [10.214, 7.195, 9.915], [2.268, 9.375, 5.812], [1.496, 2.062, 10.046], [5.518, 10.246, 5.403], [5.134, 5.123, 23.424], [3.885, 2.12, 19.372], [7.619, 10.372, 21.657], [9.094, 3.372, 23.044], [10.882, 6.735, 19.047], [6.361, 5.222, 19.915], [1.127, 5.007, 19.853], [2.369, 3.369, 21.658], [5.136, 8.621, 23.421], [7.616, 3.373, 21.661], [10.341, 3.381, 21.456], [5.137, 1.622, 23.421], [8.77, 3.756, 15.74], [6.504, 5.123, 21.951], [5.094, 10.374, 21.464], [10.98, 9.1, 17.317], [5.536, 5.457, 15.549], [2.369, 6.869, 21.66], [2.694, 1.617, 23.471], [10.389, 1.624, 23.41], [9.18, 7.824, 18.654], [1.255, 5.119, 21.943], [7.668, 0.763, 14.299], [7.948, 8.623, 23.472], [2.693, 5.117, 23.473], [0.875, 1.702, 19.867], [2.424, 6.88, 18.269], [6.37, 1.421, 19.751], [0.921, 9.538, 13.785], [1.258, 8.618, 21.941], [5.09, 6.874, 21.466], [1.386, 4.575, 14.346], [3.69, 8.771, 19.847], [5.095, 10.189, 17.671], [7.224, -0.039, 18.394], [5.194, 6.93, 18.068], [9.327, 8.053, 16.534], [1.259, 1.618, 21.94], [7.949, 1.621, 23.471], [9.164, 0.572, 18.467], [3.596, 7.102, 15.783], [10.969, 10.304, 19.1], [5.519, 3.38, 19.262], [2.694, 8.62, 23.472], [5.908, 9.149, 14.486], [7.618, 6.872, 21.662], [2.371, 10.37, 21.655], [7.028, 4.374, 16.501], [0.971, 8.528, 19.896], [7.596, 9.005, 17.034], [10.387, 5.124, 23.417], [3.971, 5.392, 17.067], [10.389, 8.62, 23.412], [9.095, 6.87, 23.045], [5.089, 3.377, 21.466], [10.341, 6.873, 21.456], [7.947, 5.122, 23.474], [3.839, 3.368, 23.05], [9.095, 10.37, 23.042], [6.506, 1.621, 21.95], [10.344, 10.373, 21.456], [3.841, 10.368, 23.047], [10.479, 6.265, 16.884], [10.78, 4.388, 16.153], [7.471, 3.507, 18.342], [3.972, 6.9, 19.642], [3.841, 6.868, 23.05], [6.507, 8.622, 21.949], [7.472, 6.812, 19.119], [9.088, 5.454, 19.464], [10.592, 3.218, 17.75], [4.198, 0.13, 19.392], [4.808, 2.549, 14.612], [5.199, 3.726, 17.305], [2.146, 3.304, 18.872], [3.854, 4.802, 19.136], [2.34, 9.886, 15.046], [9.289, 3.328, 19.438], [2.471, 2.288, 13.325], [6.128, 7.595, 15.948], [7.938, 9.213, 13.603], [2.618, 8.917, 16.954], [3.777, 6.328, 11.808], [5.72, 0.67, 15.322], [9.048, 1.357, 15.788], [2.282, 4.36, 16.835], [0.795, 0.468, 12.359], [2.376, 0.093, 18.41], [7.575, 6.156, 17.198], [7.12, 1.281, 16.87], [8.18, 7.524, 14.937], [6.767, 8.671, 19.774], [3.009, 6.286, 13.874]]}, "notes_on_the_results": {"known_limit": "Where our DFT code holds a lanthanide's 4f shell in the core, it uses pslibrary's PAW files with an added f projector. That projector was set by agreement with VASP, so a repeat in VASP isn't wholly independent. "}, "run_times": ["melt and quench of 2 cells with the learned potential PET-MAD, 64 runs (165 atoms): 2,135 to 6,013 s each on 4 vCPUs (AMD EPYC, Intel Xeon).", "r²SCAN relaxation in our DFT code, 128 runs (165 atoms): 300 to 4,334 s each on 16 vCPUs (AMD EPYC, Intel Xeon).", "HSE06 single point in our DFT code, 4 runs (165 atoms): 596 to 1,143 s each on 16 vCPUs (AMD EPYC, Intel Xeon)."]}